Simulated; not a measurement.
{"formula": "C12H34Cl2N2O2", "space_group": "P-1", "property": "effective masses", "method": {"name": "r²SCAN+rVV10 without spin–orbit coupling or phonons, as the bare bands' conductivity masses, averaged over each edge's carriers at 300 K", "program": "The DFT code and BoltzTraP2 26.3.1"}, "notes": ["A carrier's mass is the harmonic mean over directions.", "The distance to the next band is the least at one k-point, among the states within 0.1 eV of the edge.", "A density-of-states mass gives the effective density of states at 300 K, and can lie under the conductivity mass where a band isn't parabolic.", "Values are capped at 50 mₑ. A heavier mass is only rough, and the interpolation's noise can make it far too light.", "Coordinates of k are in the reciprocal axes of the conventional cell.", "The remaining notes are on the crystal's structure and ground state.", "In a crystal of molecules, the gap in r²SCAN+rVV10 was typically 35 to 45% narrower than by G₀W₀ in our tests."], "caution": "Some of these results are doubtful; see the notes after them.", "values": {"electron_mass_mₑ": 0.99, "electron_masses_by_direction_mₑ": {"at 7° from [110]": 0.73, "at 16° from [1−11]": 1.0, "at 10° from [011]": 1.5}, "electron_density_of_states_mass_mₑ": 1.0, "effective_density_of_conduction_states_at_300_K_per_cm3": 2.5e+19, "conduction_bottom_at": "Γ", "distance_to_the_next_conduction_band_eV": 0.17, "hole_mass_mₑ": 20, "hole_masses_by_direction_mₑ": {"at 12° from c": 9.9, "at 16° from [111]": 26, "at 14° from [1−10]": "over 50"}, "hole_density_of_states_mass_mₑ": 15, "effective_density_of_valence_states_at_300_K_per_cm3": 1.4e+21, "valence_top_at": "zone-boundary point k = (0, 0.5, −0.5)", "distance_to_the_next_valence_band_eV": 0.0}, "structure": {"cell": {"a": 7.274, "b": 8.013, "c": 8.255, "alpha": 94.21, "beta": 115.19, "gamma": 98.99}, "sites": [["C", "2i", 0.0926, 0.4968, 0.0884], ["C", "2i", 0.1931, 0.3462, 0.075], ["C", "2i", 0.3295, 0.7616, 0.5503], ["C", "2i", 0.3731, 0.3489, 0.2572], ["C", "2i", 0.3697, 0.7118, 0.8489], ["C", "2i", 0.3969, 0.0507, 0.182], ["H", "2i", 0.043, 0.4893, 0.1964], ["H", "2i", 0.0659, 0.1087, 0.3772], ["H", "2i", 0.087, 0.0637, 0.7137], ["H", "2i", 0.0785, 0.2263, 0.0354], ["H", "2i", 0.2086, 0.6166, 0.1285], ["H", "2i", 0.2437, 0.3563, 0.9682], ["H", "2i", 0.2273, 0.8488, 0.546], ["H", "2i", 0.2402, 0.6309, 0.5004], ["H", "2i", 0.257, 0.7922, 0.8324], ["H", "2i", 0.2976, 0.0423, 0.0378], ["H", "2i", 0.2994, 0.0179, 0.25], ["H", "2i", 0.2922, 0.5784, 0.7938], ["H", "2i", 0.3177, 0.312, 0.356], ["H", "2i", 0.414, 0.7971, 0.4719], ["H", "2i", 0.4733, 0.4763, 0.308], ["H", "2i", 0.4802, 0.7238, 0.9909], ["H", "2i", 0.5081, 0.9675, 0.2063], ["O", "2i", 0.0164, 0.9634, 0.7411], ["N", "2i", 0.4843, 0.7696, 0.7426], ["Cl", "2i", 0.2581, 0.2616, 0.6415]], "relaxed_in": "r²SCAN+rVV10", "starting_structure": "a measured one from the Crystallography Open Database"}, "ground_state": {"method": "r²SCAN+rVV10", "program": "dft", "energy_above_hull_meV_per_atom": 93, "magnetic_order": "none"}, "notes_on_the_results": {"notes": ["Holes, whose edge lies at the zone-boundary point k = (0, 0.5, −0.5): 9.91 mₑ at 12° from c, 26.5 at 16° from [111] and 110 at 14° from [1−10], with a harmonic mean of 20.2. Their density-of-states mass, with all bands and valleys, is 14.8 mₑ. At the edge's own wavevector, the next band lies 0.05 eV lower. Among the states within 0.1 eV of the edge, that vertical distance falls to zero."], "on_the_method": {"known_error": "We have no test on crystals of molecules or on bands as narrow as its holes', whose masses depend strongly on the functional, and whose real carriers often hop as small polarons."}}, "run_times": {"this_property": ["r²SCAN+rVV10 single point with band energies, 5 runs (52 atoms, 24 k-points): from 9 s (bands at 71 k-points) to 30 s (bands at 298 k-points) on 16 vCPUs (AMD EPYC), summing to 1.7 min.", "BoltzTraP2, band interpolation and Boltzmann transport (52 atoms, 8 bands, 540 irreducible k-points): 6 s on 4 vCPUs (Intel Xeon).", "Together these used 28 vCPU-minutes."]}}